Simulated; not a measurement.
{"stack_from_the_bottom_up": "N-terminated rock-salt TaN(111) | Ru(0001)", "subject": "The electrical resistance and the adhesion of a clean, sharp join of two conductors, as at the floor of a via in a chip's wiring.", "series": ["Sharp joins of Ru and rock-salt TaN (what changes is their faces or their orientation, and with those the strains of the match)", "Sharp joins with N-terminated rock-salt TaN(111) (what changes is the other conductor, and with it the match of the lattices)", "Sharp joins with Ru(0001) (what changes is the other conductor, and with it the match of the lattices)"], "method": {"structure": "Plane-wave PAW r²SCAN in our DFT code, at 0 K, with a smooth cutoff centred on 510 eV and no spin–orbit coupling. The slab has 44 atoms and 25 Å², with vacuum beyond it and a dipole correction. Its crystals share one plane lattice, at which each bulk was relaxed along the normal. Each lead's outer planes keep that bulk's spacing, and the upper ones move as one block. The rest was relaxed with 28 k-points in the plane and 0.2 eV of Gaussian smearing, without spin.", "search": "The search had two stages. In the first, the learned potentials PET-MAD-XS and PET-MAD tried 360 relaxations and short anneals. Those varied each crystal's translation and twin, and the number of each lead's atoms at its face (by whole formula units), which come from or go to its bulk. They kept only unmixed forms whose crystals stayed near their sites beneath their outermost atoms, of which r²SCAN relaxed 4. But this face of TaN can rebuild, so in the second stage it relaxed 6 starts that were made by a fixed rule. Under a perfect face of the conductor, one Ta atom of the outer plane, or about a third, two thirds or all of them, were lifted 1.9 Å, through the N plane. In another start that N plane was slipped sideways. One more Ta was lifted in the first stage's lowest form, and in the second's for as long as that gained. A slip that ended low was tried with the first stage's other counts of atoms too. On the relaxations' k-points the second stage's lowest ended 0.77 J/m² (31% of the work that is given) under the first's, and the lowest on finer k-points is given. Each of those starts had one translation and twin, so a lower form may well exist, and no barrier to rebuilding was calculated. The quoted tests of the search, the relaxed depth and the occupations don't cover a rebuilt form such as this one. The faces' cuts, their orientation and the repeat were chosen, and no deeper mixing or reaction was tried.", "resistance": "Landauer transmission at zero bias between two semi-infinite perfect crystals, from plane-wave PAW DFT in our DFT code, in r²SCAN, PBEsol, LAK (the meta-GGA of Lebeda, Aschebrock and Kümmel) and PBEsol+SOC (with spin–orbit coupling), all on one structure. The junction's potential comes from a slab of 95 atoms, with about 15 Å or more of each crystal, k-points that span 38 Å or more, a Gaussian smearing of 0.1 eV and no search for lower electronic states. Each crystal's potential comes from a bulk run of its own. The plane waves fade out smoothly around 510 eV in r²SCAN, 480 eV in PBEsol, 570 eV in LAK and 480 eV in PBEsol+SOC. The conductance per area, G, is averaged over the electrons' energies at 300 K, with the atoms at rest, and is summed over 202 inequivalent k-points in r²SCAN, on a fixed mesh of 20×20. With G₁ and G₂ the perfect crystals' ballistic conductances, the specific resistance is 1/G − (1/G₁ + 1/G₂)/2, a formula that takes the arriving electrons' directions to be randomised. 1 fΩ m² is 10⁻¹⁵ Ω m².", "adhesion": "The work of adhesion parts two materials. A bare lead is left with a perfect, pure face, for which any atoms come from or go to its bulk. The lower TaN was also relaxed bare from its form in the stack, which ended 0.78 J/m² (31.0% of the work) over that face. Each half keeps the stack's plane lattice, and was shaken and relaxed by r²SCAN, with no search for reconstructions. The energies are single points with 66 k-points and 0.15 eV of smearing, extrapolated to none, each with a search for lower electronic states, which tries other magnetic orders in r²SCAN only. PBEsol and RPBE use r²SCAN's structures, scaled evenly to their own mean volume of the two leads."}, "checks_and_errors": {"resistance": "This method missed its lab check. On sharp joins of 27 pairs of elemental metals, the main method differed from the resistances measured in cold, mostly sputtered multilayers by a factor of 1.8 on average, with 16 too high, and several off by over threefold. A magnet counted by a quarter of the sum of its two spins' resistances. Without the 4 pairs that mix most in those samples the mean factor was 1.6. Where two pairs' measurements differ by over 75%, it ordered them rightly 83% of the time. Through a layer of h-BN it was many orders of magnitude under the one measurement, whose transferred sheet may not have been in clean contact. We found no usable measurement for a conducting liner, a residue or a compound's join. As a second code, SIESTA with TBtrans repeated 88 of our smaller junctions in PBEsol, on the same structures and by the same formula. Of those, 53 had a liner or residue, and 81 were drawn at random. It gave no result on 2 more. It hadn't finished 2 more. Our DFT code's whole resistance differed from SIESTA's by a median 1.9%, and by at most 17%.", "adhesion": "Works of adhesion missed our lab check, on 12 similar pairs, nearly all with Cu. Clean cells at 0 K differed from the measurements, most of which were made hot, by 99% of their size on average (10 too high).", "our_tests_of_these_stacks": "In 12 stacks, longer leads with refined k-points moved the resistance by under 4%, but by 9% through graphene. In eight, denser k-points moved the work by under 1%. Relaxing 4 Å more of each lead moved the work by up to 3%, and the resistance by up to 4% in six joins and by 5, 9 and 21% through three crystalline films. In 12 joins drawn at random, a search of twice the effort from another seed found a form over 0.01 J/m² lower once, by 0.02 J/m². Another orientation can change both values far more. ", "limits": "A real join is often rough, mixed or contaminated. A small repeat has no widely spaced misfit dislocations, and fixes the crystals' orientation and strain. Rock-salt TaN is an exception to that test of the relaxed depth. Against most of our conductors the main method rebuilds this face of TaN, which can raise the resistance severalfold or more, while PBEsol often prefers it whole. A real interface needn't reach its lowest form, so the values are only a rough guide to one."}, "layers_in_r²SCAN": {"lower TaN": {"crystal": "rock salt", "surface_cells": 3, "principal_strains_in_the_plane_percent": [0.2, 0.2], "strain_along_the_normal_percent": -0.3}, "upper Ru": {"crystal": "hcp", "surface_cells": 4, "principal_strains_in_the_plane_percent": [-0.2, -0.2], "strain_along_the_normal_percent": 0.1, "least_angle_between_its_closest_rows_of_metal_atoms_and_those_of_the_crystal_below_deg": 30}, "atoms_added_to_the_lower_and_the_upper_lead's_perfect_face": [0, 0]}, "resistance": {"by_method": {"r²SCAN": {"conductance_per_fOhm_m2": 0.1388, "perfect_crystal's_ballistic_conductance_per_fOhm_m2": {"lower TaN": 1.68, "upper Ru": 1.67}, "percent_of_channels_reflected": {"lower TaN": 91.7, "upper Ru": 91.7}, "percent_that_must_reflect_for_want_of_a_channel_at_the_same_wavevector_of_this_cell": {"lower TaN": 15.0, "upper Ru": 14.0}, "change_in_the_resistance_on_every_other_k_point_percent": 4.4}, "PBEsol": {"conductance_per_fOhm_m2": 0.1645, "perfect_crystal's_ballistic_conductance_per_fOhm_m2": {"lower TaN": 1.68, "upper Ru": 1.67}, "percent_of_channels_reflected": {"lower TaN": 90.2, "upper Ru": 90.2}, "percent_that_must_reflect_for_want_of_a_channel_at_the_same_wavevector_of_this_cell": {"lower TaN": 14.0, "upper Ru": 13.0}, "program's_estimate_of_the_k_sum's_error_in_the_conductance_percent": 0.9}, "LAK": {"conductance_per_fOhm_m2": 0.1244, "perfect_crystal's_ballistic_conductance_per_fOhm_m2": {"lower TaN": 1.68, "upper Ru": 1.67}, "percent_of_channels_reflected": {"lower TaN": 92.6, "upper Ru": 92.6}, "percent_that_must_reflect_for_want_of_a_channel_at_the_same_wavevector_of_this_cell": {"lower TaN": 14.0, "upper Ru": 14.0}, "change_in_the_resistance_on_every_other_k_point_percent": 1.4}, "PBEsol+SOC": {"conductance_per_fOhm_m2": 0.1659, "perfect_crystal's_ballistic_conductance_per_fOhm_m2": {"lower TaN": 1.57, "upper Ru": 1.65}, "percent_of_channels_reflected": {"lower TaN": 89.5, "upper Ru": 90.0}, "percent_that_must_reflect_for_want_of_a_channel_at_the_same_wavevector_of_this_cell": {"lower TaN": 12.0, "upper Ru": 16.0}, "program's_estimate_of_the_k_sum's_error_in_the_conductance_percent": 0.9}}, "range_across_methods_as_percent_of_their_mean": 32.6, "what_it_adds_to_a_via_of_10_by_10_nm_in_r²SCAN_ohm": 66.1, "specific_resistance_if_the_join_scattered_every_electron_at_random_from_r²SCAN's_leads_fOhm_m2": 0.598, "from_a_separate_search_with_only_the_TaN's_outer_two_planes_free": {"form": "It's that search's lowest form with whole leads, whereas the given form is rebuilt, so the two differ in more than their depth.", "atoms_added_to_the_lower_and_the_upper_lead's_perfect_face": [0, 0]}}, "adhesion": {"lower TaN | upper Ru": {"work_of_adhesion_J_m2": {"r²SCAN": 2.52, "PBEsol": 2.26, "RPBE": 2.06}, "work_functions_of_the_parted_faces_in_r²SCAN_eV": {"lower half": 5.29, "upper half": 4.97}}}, "other_low_forms": [{"r²SCAN_energy_over_the_given_form_J_m2": 0.761, "PBEsol_single_point_energy_over_the_given_form_J_m2": 0.142, "RPBE_single_point_energy_over_the_given_form_J_m2": 0.978, "notes": ["It's the lowest relaxed form whose crystals are whole, and rebuilt ones that aren't listed may lie under it."]}], "with_copper_for_comparison": {"N-terminated rock-salt TaN(111) | Cu(111)": {"work_of_adhesion_J_m2": {"r²SCAN": 1.37, "PBEsol": 1.19, "RPBE": 0.79}, "notes": ["It's that search's lowest form with whole leads, whereas the given form is rebuilt, so the two differ in more than their depth.", "Its TaN's face is rebuilt, and its lowest whole form has 2.51 fΩ m² in r²SCAN.", "In r²SCAN a form that is only 0.008 J/m² higher has 1.32 times this resistance, so the value hangs on which of them forms."]}, "Cu(111) | Ru(0001)": {"work_of_adhesion_J_m2": {"r²SCAN": 3.33, "PBEsol": 3.56, "RPBE": 2.57}}}, "bonds_and_charges_in_r²SCAN": {"lower TaN | upper Ru": {"their_ranges_of_heights_A": [0.81, 0.03], "pairs_of_the_two_materials": {"N-Ru": {"shortest_A": 3.28}, "Ta-Ru": {"shortest_A": 2.82, "within_3.48_A": {"per_nm2": 23.8, "mean_A": 2.82}}}, "atoms_at_the_interface": {"lower TaN": {"N": {"atoms": 3, "mean_bader_charge_e": -1.57}, "Ta": {"atoms": 2, "mean_bader_charge_e": 2.11}}, "upper Ru": {"Ru": {"atoms": 4, "mean_bader_charge_e": -0.25}}}}, "the leads' deeper relaxed planes": {"lower TaN": {"Ta": {"atoms": 4, "mean_bader_charge_e": 2.23}, "N": {"atoms": 6, "mean_bader_charge_e": -1.77}}, "upper Ru": {"Ru": {"atoms": 8, "mean_bader_charge_e": 0.01}}}, "net_bader_charge_e_per_nm2": {"lower TaN": 3.7, "upper Ru": -3.7}}, "notes": ["At the TaN's face with the upper Ru, 2 of the outer plane's 3 Ta atoms in a repeat lie 1.8 to 1.9 Å out from their sites, beyond the outer N plane's mean height. So that face is N-terminated only as it was cut. Beneath that N plane, one level of the TaN is crossed by only 3 Ta–N bonds under 2.6 Å, for the crystal's 9.", "Its work is counted to the lower of two forms of the bare TaN, rebuilt or as cut, and so needn't be that of a quick cleavage. No cut within the TaN was tried, though one through its thinned Ta plane may well be weaker.", "The TaN's first layer, whose spacing and charges are given, takes in any Ta that lies as far out as some of its N."], "structure": {"about": "The relaxed slab. Its first 9 atoms and its next 8 are perfect crystal, which the lower and the upper lead continue.", "cell_A": [[5.3967, 0.0, 0.0], [-2.6984, 4.6737, 0.0], [0.0, 0.0, 33.0]], "atoms_A": [["Ta", 0.0, 0.0, 9.03], ["Ta", 0.0, 3.116, 9.03], ["Ta", 2.698, 1.558, 9.03], ["N", 0.899, 1.558, 7.765], ["N", 3.598, 0.0, 7.765], ["N", -1.799, 3.116, 7.765], ["Ta", -0.899, 1.558, 6.5], ["Ta", 1.799, 0.0, 6.5], ["Ta", 1.799, 3.116, 6.5], ["Ru", -2.247, 3.898, 24.684], ["Ru", 0.452, 3.898, 24.684], ["Ru", 1.801, 1.561, 24.684], ["Ru", -0.898, 1.561, 24.684], ["Ru", 1.801, 0.003, 26.818], ["Ru", 4.499, 0.003, 26.818], ["Ru", 3.15, 2.34, 26.818], ["Ru", 0.452, 2.34, 26.818], ["N", 0.913, 1.524, 15.16], ["N", 3.563, 0.008, 15.158], ["N", -1.774, 3.145, 15.156], ["Ta", -0.899, 1.559, 15.961], ["Ta", 1.8, 0.001, 14.033], ["Ta", 1.801, 3.116, 15.929], ["N", -0.058, 3.225, 12.718], ["N", 2.637, 1.455, 12.716], ["N", 0.124, 0.0, 12.718], ["Ta", 3.49, 2.916, 11.653], ["Ta", 0.784, 1.76, 11.659], ["Ta", 3.832, 0.007, 11.666], ["N", 1.796, -0.002, 10.248], ["N", 1.795, 3.121, 10.25], ["N", -0.897, 1.553, 10.244], ["Ru", 1.8, 0.0, 18.334], ["Ru", 1.815, 4.644, 18.3], ["Ru", 3.116, 2.339, 18.301], ["Ru", 0.471, 2.366, 18.302], ["Ru", -2.243, 3.905, 20.412], ["Ru", 0.443, 3.895, 20.41], ["Ru", 1.807, 1.551, 20.411], ["Ru", -0.897, 1.559, 20.435], ["Ru", 1.8, -0.001, 22.552], ["Ru", 4.496, -0.004, 22.539], ["Ru", 3.147, 2.341, 22.539], ["Ru", 0.455, 2.336, 22.539]]}, "run_times": ["r²SCAN relaxation of a bulk crystal, in our DFT code, 2 runs (2 atoms): 6 to 8 s each on 8 vCPUs (AMD EPYC).", "r²SCAN relaxation of the bulk crystals on their common plane lattice, in our DFT code (2 atoms): 25 s on 16 vCPUs (Intel Xeon).", "search for the stack's forms with the learned potentials PET-MAD-XS and PET-MAD, 4 runs (44 atoms): 281 to 337 s each on 16 vCPUs (AMD EPYC).", "r²SCAN relaxation of the stack, in our DFT code, 10 runs (44 atoms): 127 to 1,761 s each on 16 vCPUs (AMD EPYC, Intel Xeon, Intel Xeon 6975P-C).", "r²SCAN relaxation of the stack, in our DFT code, 4 runs (44 atoms): 22 to 30 s each on one H100.", "r²SCAN single point, in our DFT code, 6 runs (20 to 44 atoms): 209 to 1,105 s each on 16 vCPUs (AMD EPYC, Intel Xeon).", "r²SCAN relaxation of one of the parted halves, in our DFT code, 3 runs (20 to 24 atoms): 23 to 451 s each on 16 vCPUs (AMD EPYC, Intel Xeon).", "PBEsol relaxation of a bulk crystal, in our DFT code (2 atoms): 8 s on 16 vCPUs (Intel Xeon 6975P-C).", "PBEsol relaxation of a bulk crystal, in our DFT code (2 atoms): 10 s on 8 vCPUs (AMD EPYC).", "PBEsol single point, in our DFT code, 4 runs (20 to 44 atoms): 70 to 750 s each on 16 vCPUs (AMD EPYC, Intel Xeon).", "RPBE relaxation of a bulk crystal, in our DFT code (2 atoms): 8 s on 16 vCPUs (Intel Xeon 6975P-C).", "RPBE relaxation of a bulk crystal, in our DFT code (2 atoms): 10 s on 8 vCPUs (AMD EPYC).", "RPBE single point, in our DFT code, 4 runs (20 to 44 atoms): 78 to 1,201 s each on 16 vCPUs (AMD EPYC, Intel Xeon).", "r²SCAN transmission in our DFT code, 4 runs (86 to 95 atoms): 46 to 51 s each on one H100.", "PBEsol transmission in our DFT code, 2 runs (95 atoms): 54 to 159 s each on one H100.", "LAK transmission in our DFT code (95 atoms): 60 s on one H100.", "PBEsol+SOC transmission in our DFT code, 3 runs (86 to 95 atoms): 163 to 630 s each on one H100.", "PBEsol transmission in our DFT code (86 atoms): 513 s on 32 vCPUs (AMD EPYC).", "LAK transmission in our DFT code (86 atoms): 906 s on 32 vCPUs (Intel Xeon)."]}